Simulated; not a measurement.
{"formula": "Zr3NiAu2Al3", "space_group": "P-62m", "property": "Mössbauer parameters", "of": {"nucleus": "197Au"}, "method": {"name": "r²SCAN", "program": "dft", "known_error": "Those of linear gold(I) were 11 to 38% too small, and those of square-planar gold(III) up to 1.9 mm/s off, most of all where the measured one is near zero."}, "notes": ["Spin–orbit coupling is left out, which can move the gradients at and beside Au. In our tests it moved some heavy elements' by next to nothing, and Bi's in Bi₂Se₃ by over half.", "The line was fitted to shifts from −1.47 to +2.45 mm/s, so one outside that range may be further off."], "values": {"sites": {"Au": {"isomer_shift_mm_per_s": null, "quadrupole_splitting_mm_per_s": -1.82, "Vzz_1e21_V_per_m2": -17.1, "asymmetry": 0, "Vzz_axis": "along c"}}}, "structure": {"cell": {"a": 6.736, "c": 4.044}, "sites": [["Zr", "3f", 0.3984, 0, 0], ["Ni", "1a", 0, 0, 0], ["Au", "2d", "1/3", "2/3", 0.5], ["Al", "3g", 0.7633, 0, 0.5]], "relaxed_in": "r²SCAN", "starting_structure": "a calculated one from the Open Quantum Materials Database"}, "ground_state": {"method": "r²SCAN", "program": "dft", "energy_above_hull_meV_per_atom": 0, "magnetic_order": "none"}, "notes_on_the_results": {"notes": ["The parameters are for atoms at rest. Velocities are for the γ ray of 77.3 keV. The splitting has the sign of eQVzz, for the ground level's tabulated quadrupole moment Q of +547 mb (Stone, IAEA, INDC(NDS)-0833, 2021).", "At Au the isomer shift comes out as +5.99 mm/s.", "By Löwdin's projections in the DFT code, Au's d orbitals hold 9.45 electrons, and dxy + dx²−y² − (dxz + dyz)/2 − dz² is 0.00, with z along the axis of Vzz. These counts move charge from anions to cations, so they compare only between sites with like neighbours, and to about 0.03 electron. A positive imbalance makes Vzz more positive, but uneven p orbitals, which aren't counted, often outweigh it.", "The isomer shift is against a source in Pt, from the density at the nucleus by a straight line that is fitted to the measured shifts of 12 sites. It misses those by nearly a fifth of their range, so the shift isn't given as a value."]}, "run_times": {"this_property": ["r²SCAN single point with electric field gradients (9 atoms, 2,880 k-points): 80 s on 4 vCPUs (Intel Xeon).", "r²SCAN single point with electric field gradients on a coarser k-mesh as a check (9 atoms, 1,600 k-points): 61 s on 4 vCPUs (Intel Xeon).", "r²SCAN single point (9 atoms, 768 k-points): 32 s on 4 vCPUs (AMD EPYC).", "Together these used 12 vCPU-minutes."]}}